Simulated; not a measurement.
{"reaction": "Ru(acac)3 + NH3 → Ru(NH2)(acac)2 + Hacac", "what": "Exchange of acac in tris(acetylacetonato)ruthenium with NH3, in the gas", "ligands": {"acac": "acetylacetonato", "NH2": "amido"}, "about": "Each species is calculated as one uncharged molecule in vacuum, in its lowest form found, whatever its form in a real solid, liquid or vapour. Molecules are chosen to fill series, and some have never been made.", "series": ["Exchange of acac in M(acac)3 with NH3, in the gas", "Exchange of X in RuX3 with NH3, in the gas", "Exchange of acac in Ru(acac)3 with a co-reactant, in the gas"], "method": {"program": "The DFT code, in Gaussian basis sets, with all electrons and scalar relativity (X2C).", "structures": "Shapes, conformers and spins were searched with the learned potential OrbMol-v2. The lowest few of each spin were then relaxed in PBE0-D3(BJ), which also gave the harmonic vibrations. That used x2c-TZVPPall on C and H, and the energies' basis on other atoms.", "energies": "Single points on those structures, each with a search for lower electronic states, in x2c-TZVPPall (quadruple zeta from K on) with added diffuse functions, and with no counterpoise correction. Open shells are unrestricted, and so is a singlet where that lowers it. Each species has the spin that is lowest in ωB97M-V, which is the main method. ωB97M(2) is a double hybrid. Its second-order term can fail badly for a partly filled d shell, above all in the first row.", "thermal_terms": "An ideal gas at 1 bar, of rigid rotors with PBE0-D3(BJ)'s unscaled harmonic vibrations. The entropy of modes under about 100 cm⁻¹ is damped by Grimme's formula. Only one conformer counts, so entropies and free energies of floppy molecules are rough. All the methods share these terms, and the spin–orbit shift.", "charges_and_bond_orders": "Intrinsic charges and spin populations come from the DFT code's own form of intrinsic atomic orbitals, and bond orders are Wiberg–Mayer indices in similar orbitals.", "spin_orbit_coupling": "Its shift is that of self-consistent two-component PBE0, in a triple-zeta basis with spin–orbit core potentials on heavy atoms. A light degenerate radical has its first-order lowering instead, and a free F, Cl or Br atom has its hydride's shift plus that lowering (an atom's from the DFT code's built-in PBE atom)."}, "check_against_measurements": "This reaction counts as unchecked, as the check had too few cases like it. On 30 measured exchange enthalpies (nearly all the mean, per ligand, of replacing all of a centre's halides, methyls or hydrides with HF or water), ωB97M-V is off by a mean of 5 kJ/mol (11%), and passes the marks that were set beforehand.", "check_of_the_search": "Of 139 random reactions that were searched again, with 2.5 times the effort and other random starts, 0 of 263 species and 2 of 32 saddles came out over 4 kJ/mol lower. The largest fall in a barrier was 41 kJ/mol (13%). The reaction enthalpies moved by a mean of 0.1 kJ/mol (0.04%). That leaves out 1 whose repeat hadn't ended.", "products_less_reactants": {"enthalpy_at_298_K_kJ_per_mol": {"ωB97M-V": 134.1, "PBE0-D3(BJ)": 121.2, "r²SCAN-D4": 137.0, "ωB97M(2)": 141.2}, "agreement": "The 4 values agree on its sign. They span 20 kJ/mol, or 15% of ωB97M-V's.", "its_parts_kJ_per_mol": {"ωB97M-V electronic energy": 134.4, "spin–orbit shift": 0.8, "PBE0-D3(BJ) zero-point energy": 2.9, "heating to 298 K": -4.0}, "PBE0-D3(BJ)_entropy_at_298_K_J_per_mol_K": 59, "ωB97M-V_Gibbs_energy_at_1_bar_kJ_per_mol": {"298 K": 116, "500 K": 103, "700 K": 89}, "D3(BJ)_dispersion's_part_of_PBE0's_value_kJ_per_mol": 8.2}, "barrier": {"path": "One step, in the reactant's spin, in which one molecule of the co-reactant binds to the centre, and passes a hydrogen to the leaving ligand's donor atom. No other mechanism was searched, and one may be faster. Any complex of the two reactants isn't calculated here. Where a Lewis acid meets a base such as NH3 or H2O, the barrier from their complex can be higher by 100 kJ/mol or more.", "search": "It's the lowest found in 96 tries with the learned potential OrbMol-v2, refined in PBE0-D3(BJ). It was followed downhill to both sides in PBE0-D3(BJ) too.", "check_against_measurements": "This kind of step is unchecked, as the check had no such case. A check on 9 measured activation energies (of β-hydride elimination from alkyls of B, Al and Ga, and of the decay of SiH4, Si2H6 and GeH4) missed its marks, as only 5 gave a saddle in PBE0. With ωB97M-V added for such saddles, 9 of the same cases give one, and ωB97M-V is off by a mean of 10 kJ/mol (6.3%), and most on Si2H6, whose saddle lies under its products. Its changes between like molecules are 83% off, and too few are clear for a verdict.", "notes": ["In enthalpy the saddle lies below the separate products, so parting those takes more than this barrier."], "from_the_separate_reactants_to_the_saddle_without_tunnelling": {"enthalpy_at_298_K_kJ_per_mol": {"ωB97M-V": 105.0, "PBE0-D3(BJ)": 102.5, "r²SCAN-D4": 109.0, "ωB97M(2)": 111.2}, "agreement": "The 4 values agree on its sign. They span 9 kJ/mol, or 8% of ωB97M-V's.", "its_parts_kJ_per_mol": {"ωB97M-V electronic energy": 111.4, "spin–orbit shift": 0.5, "PBE0-D3(BJ) zero-point energy": -2.9, "heating to 298 K": -4.1}, "PBE0-D3(BJ)_entropy_at_298_K_J_per_mol_K": -145, "ωB97M-V_Gibbs_energy_at_1_bar_kJ_per_mol": {"298 K": 148, "500 K": 178, "700 K": 208}, "D3(BJ)_dispersion's_part_of_PBE0's_value_kJ_per_mol": -12.8}, "saddle_in_PBE0-D3(BJ)": {"imaginary_wavenumber_cm⁻¹": 748, "breaking": [{"bond": "N–H", "length_Å": 1.539, "order": 0.27}, {"bond": "Ru–O", "length_Å": 2.166, "order": 0.26}], "forming": [{"bond": "O–H", "length_Å": 1.089, "order": 0.52}, {"bond": "Ru–N", "length_Å": 1.982, "order": 0.71}], "moving_hydrogen's_intrinsic_charge_e": 0.38, "centre's_intrinsic_charge_e": 1.21, "atoms_Å": "Ru 0.000 0.000 0.000; C -0.587 -4.132 1.070; C -0.021 -2.744 1.076; O -0.656 -1.904 0.370; C 1.106 -2.472 1.856; C 1.701 -1.217 2.044; C 2.845 -1.088 3.004; O 1.349 -0.135 1.492; H -0.641 -4.491 0.040; H -1.609 -4.104 1.452; H 0.001 -4.826 1.667; H 1.527 -3.297 2.411; H 3.726 -0.734 2.464; H 2.602 -0.331 3.752; H 3.080 -2.027 3.500; C -1.979 -0.324 3.003; C -1.571 1.048 2.599; O -1.284 1.157 1.306; C -1.533 2.083 3.469; C -1.158 3.447 3.135; C -1.248 4.445 4.263; O -0.796 3.795 2.024; H -2.372 -0.336 4.017; H -2.731 -0.707 2.310; H -1.120 -0.998 2.947; H -1.829 1.875 4.488; H -2.272 4.499 4.640; H -0.616 4.130 5.098; H -0.933 5.426 3.914; C -2.441 -0.160 -3.487; C -1.244 -0.301 -2.596; O -1.388 0.168 -1.432; C -0.085 -0.913 -3.094; C 1.112 -1.093 -2.409; C 2.279 -1.721 -3.108; O 1.351 -0.764 -1.201; H -2.251 -0.522 -4.496; H -2.741 0.889 -3.527; H -3.274 -0.717 -3.055; H -0.115 -1.253 -4.119; H 2.040 -2.011 -4.129; H 3.114 -1.018 -3.119; H 2.605 -2.599 -2.547; N 0.440 1.925 -0.167; H -0.629 1.945 0.940; H 0.086 2.416 -0.977; H 1.387 2.222 0.025"}}, "rates": {"method": "Transition-state theory for this one path, with no tunnelling or recrossing, for a free precursor molecule in 100 Pa of the co-reactant. It's capped where the step or its reverse would outrun the collisions of hard spheres 5 Å across. Where the two bind by over about 90 kJ/mol, most of the precursor can be held as their complex, and reacts more slowly than this. It's the forward rate alone, in the high-pressure limit, so a small molecule at a reactor's pressure can be far slower, and a surface far faster. The rates aren't checked against measurements, and an error of 10 kJ/mol changes one 8-fold at 300 °C. The methods share their entropies, whose error can be tenfold too, and isn't in the spread.", "200 °C": {"log10_of_the_rate_per_s": {"ωB97M-V": -9.2, "PBE0-D3(BJ)": -9.0, "r²SCAN-D4": -9.7, "ωB97M(2)": -9.9}, "spread_across_methods_in_powers_of_ten": 1.0, "in_ωB97M-V": {"set_by": "the saddle", "ΔH_kJ_per_mol": 106, "log10_of_the_prefactor_of_exp(−ΔH/RT)_per_s": 2.4}}, "300 °C": {"log10_of_the_rate_per_s": {"ωB97M-V": -7.2, "PBE0-D3(BJ)": -6.9, "r²SCAN-D4": -7.5, "ωB97M(2)": -7.7}, "spread_across_methods_in_powers_of_ten": 0.8, "in_ωB97M-V": {"set_by": "the saddle", "ΔH_kJ_per_mol": 106, "log10_of_the_prefactor_of_exp(−ΔH/RT)_per_s": 2.5}}, "400 °C": {"log10_of_the_rate_per_s": {"ωB97M-V": -5.7, "PBE0-D3(BJ)": -5.5, "r²SCAN-D4": -6.0, "ωB97M(2)": -6.2}, "spread_across_methods_in_powers_of_ten": 0.7, "in_ωB97M-V": {"set_by": "the saddle", "ΔH_kJ_per_mol": 107, "log10_of_the_prefactor_of_exp(−ΔH/RT)_per_s": 2.6}}}, "species": [{"species": "Ru(acac)3", "name": "tris(acetylacetonato)ruthenium", "formula": "C15H21O6Ru", "spin": "doublet", "⟨S²⟩_in_ωB97M-V": 0.754, "spins_tried": ["doublet", "quartet", "sextet"], "starts_relaxed": {"by the learned potential": 46, "by DFT, until clearly higher": 5}, "in_PBE0-D3(BJ)": {"bonds_to_the_centre": [{"ligand": "acac", "count": 2, "binds": "by 2 of its 2 possible donor atoms", "distances_Å": {"Ru–O": [1.992, 2.015]}, "sum_of_those_bonds'_orders": 0.89, "ligand's_intrinsic_charge_e": -0.42}, {"ligand": "acac", "count": 1, "binds": "by 2 of its 2 possible donor atoms", "distances_Å": {"Ru–O": [1.997, 1.998]}, "sum_of_those_bonds'_orders": 0.91, "ligand's_intrinsic_charge_e": -0.43}], "angles_degrees": {"O–Ru–O": [88, 89, 90, 91, 92, 94, 177, 178]}, "centre's_charge_e": {"intrinsic": 1.28, "Bader": 1.72}, "centre's_intrinsic_spin_population": 0.88, "dipole_moment_D": 0.67, "highest_filled_level_eV": -5.44, "orbital_gap_eV": 3.17, "zero_point_energy_kJ_per_mol": 894.8, "entropy_at_298_K_J_per_mol_K": 703, "strongest_harmonic_infrared_bands_[cm⁻¹,km/mol]": [[1308, 147], [1449, 367], [1473, 187], [1572, 1005], [1629, 1172]], "atoms_Å": "Ru 0.000 0.000 0.000; C 0.196 -4.225 -0.427; C 0.521 -2.854 0.081; O -0.286 -1.948 -0.304; C 1.616 -2.674 0.919; C 1.974 -1.474 1.554; C 3.116 -1.472 2.525; O 1.399 -0.363 1.404; H 0.167 -4.205 -1.518; H -0.802 -4.505 -0.085; H 0.914 -4.971 -0.095; H 2.200 -3.550 1.160; H 3.893 -0.799 2.158; H 2.772 -1.077 3.483; H 3.537 -2.464 2.672; C -3.201 0.790 2.716; C -2.027 1.035 1.817; O -1.442 -0.003 1.407; C -1.656 2.356 1.520; C -0.537 2.740 0.790; C -0.203 4.194 0.658; O 0.287 1.960 0.212; H -3.610 1.711 3.125; H -3.978 0.271 2.150; H -2.900 0.129 3.530; H -2.252 3.143 1.958; H -0.140 4.453 -0.400; H -0.935 4.833 1.147; H 0.783 4.376 1.092; C -2.418 0.765 -3.418; C -1.200 0.501 -2.585; O -1.428 0.377 -1.344; C 0.048 0.413 -3.209; C 1.277 0.167 -2.591; C 2.520 0.118 -3.427; O 1.469 -0.027 -1.353; H -2.181 0.887 -4.472; H -2.916 1.665 -3.051; H -3.119 -0.063 -3.297; H 0.064 0.550 -4.280; H 2.314 0.263 -4.486; H 3.212 0.890 -3.084; H 3.014 -0.845 -3.281"}}, {"species": "NH3", "name": "ammonia", "formula": "H3N", "smiles": "N", "spin": "singlet"}, {"species": "Ru(NH2)(acac)2", "name": "bis(acetylacetonato)(amido)ruthenium", "formula": "C10H16NO4Ru", "spin": "doublet", "⟨S²⟩_in_ωB97M-V": 0.754, "spins_tried": ["doublet", "quartet", "sextet"], "starts_relaxed": {"by the learned potential": 46, "by DFT, until clearly higher": 4}, "in_PBE0-D3(BJ)": {"bonds_to_the_centre": [{"ligand": "NH2", "count": 1, "distances_Å": {"Ru–N": 1.858}, "bond_order": 1.09, "relaxed_force_constant_N_per_m": 386, "ligand's_intrinsic_charge_e": -0.26}, {"ligand": "acac", "count": 2, "binds": "by 2 of its 2 possible donor atoms", "distances_Å": {"Ru–O": [2.001, 2.034]}, "sum_of_those_bonds'_orders": 0.87, "ligand's_intrinsic_charge_e": -0.45}], "angles_degrees": {"N–Ru–O": [89, 137], "O–Ru–O": [86, 88, 89, 93, 178]}, "centre's_charge_e": {"intrinsic": 1.16, "Bader": 1.52}, "centre's_intrinsic_spin_population": 0.86, "dipole_moment_D": 1.73, "highest_filled_level_eV": -5.57, "orbital_gap_eV": 3.63, "zero_point_energy_kJ_per_mol": 665.5, "entropy_at_298_K_J_per_mol_K": 588, "strongest_harmonic_infrared_bands_[cm⁻¹,km/mol]": [[613, 142], [1447, 302], [1568, 701], [1634, 559], [1644, 128]], "atoms_Å": "Ru 0.000 0.000 0.000; N 1.492 1.103 -0.085; H 2.434 0.765 -0.237; H 1.456 2.111 0.012; C -2.585 -1.631 2.967; C -2.014 -0.646 1.992; O -0.961 -1.058 1.400; C -2.635 0.585 1.822; C -2.181 1.652 1.025; C -2.952 2.939 1.036; O -1.153 1.648 0.299; H -2.781 -2.573 2.452; H -1.843 -1.838 3.741; H -3.500 -1.272 3.432; H -3.532 0.758 2.399; H -3.863 2.871 1.626; H -3.201 3.214 0.010; H -2.321 3.733 1.440; C -2.507 -2.129 -2.705; C -1.337 -1.829 -1.819; O -1.384 -0.673 -1.276; C -0.332 -2.775 -1.669; C 0.867 -2.623 -0.948; C 1.839 -3.766 -0.926; O 1.215 -1.605 -0.296; H -2.458 -3.128 -3.132; H -2.545 -1.393 -3.510; H -3.429 -2.022 -2.129; H -0.465 -3.709 -2.195; H 1.719 -4.307 0.016; H 1.677 -4.463 -1.746; H 2.858 -3.383 -0.956"}}, {"species": "Hacac", "name": "acetylacetone (enol)", "formula": "C5H8O2", "smiles": "CC(=O)/C=C(/C)O", "spin": "singlet"}], "run_times": ["search over shapes, conformers and spins, with the learned potential OrbMol-v2, 4 runs (4 to 43 atoms): 11 to 399 s each on 4 vCPUs (AMD EPYC, Intel Xeon).", "PBE0-D3(BJ) relaxations and vibrations, in the DFT code (43 atoms): 1,766 s on 32 vCPUs (AMD EPYC).", "single points in four functionals, with PBE0's charges and bond orders, in the DFT code, 2 runs (43 to 47 atoms): 400 to 1,300 s each on 32 vCPUs (AMD EPYC, Intel Xeon).", "PBE0-D3(BJ) relaxations and vibrations, in the DFT code, 2 runs (4 to 15 atoms): 7 to 47 s each on 4 vCPUs (AMD EPYC).", "single points in four functionals, with PBE0's charges and bond orders, in the DFT code, 2 runs (4 to 15 atoms): 15 to 66 s each on 4 vCPUs (AMD EPYC).", "PBE0-D3(BJ) relaxations and vibrations, in the DFT code (32 atoms): 1,363 s on 16 vCPUs (AMD EPYC).", "single points in four functionals, with PBE0's charges and bond orders, in the DFT code (32 atoms): 330 s on 16 vCPUs (AMD EPYC).", "PBE0 single points without and with spin–orbit coupling, in the DFT code, 3 runs (32 to 47 atoms): 143 to 467 s each on 16 vCPUs (AMD EPYC).", "PBE0 single points without and with spin–orbit coupling, in the DFT code, 2 runs (4 to 15 atoms): 3 to 7 s each on 4 vCPUs (AMD EPYC).", "search for the saddle point, with the learned potential OrbMol-v2, 2 runs (47 atoms): 2,425 to 4,070 s each on 4 vCPUs (AMD EPYC).", "PBE0-D3(BJ) saddle search and vibrations, in the DFT code (47 atoms): 5,750 s on 32 vCPUs (Intel Xeon)."]}